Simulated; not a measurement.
{"formula": "HfNb2Sb", "space_group": "Cmcm", "property": "orbital make-up of the electronic states", "method": {"name": "r²SCAN, with Löwdin's projections of the states", "program": "our DFT code", "known_error": "In our tests on 61 crystals, our DFT code and VASP agreed within 0.05 eV on a centre and 1 point on a share nine times in ten, but another choice of orbitals often changes a share by 10 to 60% of itself, and typically moves a centre by 0.1 eV, or by 0.3 for an early metal's d and 0.7 for a metal's p."}, "notes": ["Our DFT code projects the states on free atoms' orbitals, made orthogonal by Löwdin's method, and our own script averages over energy, so counts and shares are approximate.", "A shell's centre is the mean energy of the middle 80% of its filled states, over all its element's atoms, and its marks are the means around their 10% and 90% points. Its count includes its share of the bonds, so a formally empty shell has one too.", "Energies are from the Fermi level, and states are counted down to −17 eV. A shell may have gaps between its marks, so its centre is a mean and needn't be a level. Weight in a distant band can pull a mark far out, and the centre too.", "Densities of states are of both spins, and are converged to about 5%, except beside narrow peaks and in dips. Those at the Fermi level are averaged over about 0.1 eV, so beside a steep edge they take in its tail.", "The rest of the states lies in shells that aren't named, such as most elements' outer s, or in no orbital, as between the atoms. Most metals' empty p shells aren't projected on, so their neighbours' counts and shares take in part of that weight.", "These states are calculated without spin–orbit coupling, which would split Hf 5d and Sb 5p."], "values": {"filled_shells": {"Hf 5d": {"electrons_per_atom": 3.3, "centre_eV": -2.3, "lower_mark_eV": -6.7, "upper_mark_eV": -0.4}, "Nb 4d": {"electrons_per_atom": 4.3, "centre_eV": -1.83, "lower_mark_eV": -4.0, "upper_mark_eV": -0.5}, "Sb 5s": {"electrons_per_atom": 1.4, "centre_eV": -10.78, "lower_mark_eV": -11.6, "upper_mark_eV": -7.8}, "Sb 5p": {"electrons_per_atom": 3.5, "centre_eV": -4.19, "lower_mark_eV": -5.9, "upper_mark_eV": -1.9}}, "states_at_the_fermi_level_per_eV_per_atom": 0.53, "mean_states_per_eV_per_atom_in_ranges_from_the_fermi_level": {"−1.5 to 0 eV": 0.88, "−0.3 to 0 eV": 0.77, "0 to 0.3 eV": 0.6, "0 to 1.5 eV": 0.6}, "shares_at_the_fermi_level_percent": {"Nb 4d": 57, "Hf 5d": 30, "Sb 5p": 3, "the rest": 10}, "states_at_the_fermi_level_per_eV_per_atom_of_its_element": {"Hf 5d": 0.63, "Nb 4d": 0.61, "Sb 5s": 0.01, "Sb 5p": 0.07}}, "structure": {"cell": {"a": 4.387, "b": 20.223, "c": 3.616}, "sites": [["Hf", "4c", 0, 0.1937, 0.25], ["Nb", "4c", 0, 0.556, 0.25], ["Nb", "4c", 0, 0.9396, 0.25], ["Sb", "4c", 0, 0.3372, 0.25]], "relaxed_in": "r²SCAN", "starting_structure": "a calculated one from the Alexandria database"}, "ground_state": {"method": "r²SCAN", "program": "our DFT code", "energy_above_hull_meV_per_atom": 49, "magnetic_order": "none"}, "notes_on_the_results": {"notes": ["Within 1.5 eV of the Fermi level the density of states, per eV and atom and averaged over about 0.1 eV, is highest (1.19) at −0.75 eV. It stays above half of that from −2.88 to −0.08 eV, which reaches beyond those 1.5 eV. Within 1.5 eV of the Fermi level it is lowest (0.39) at +0.45 eV."]}, "run_times": {"this_property": ["Our DFT code, r²SCAN single point with density of states (8 atoms, 640 k-points, 4,050-point k-mesh for the density of states): 51 s on 16 vCPUs (AMD EPYC)."]}}